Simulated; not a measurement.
{"formula": "Cd2Ge2As3P", "space_group": "C2", "property": "electronic permittivity and Born charges", "method": {"name": "HSE06 perturbation theory, with the ions held, on the structure from r²SCAN+rVV10", "program": "dft", "known_error": "In our tests of HSE06 on 19 crystals without moments, the electronic permittivity was typically 2% from the measured one, and at worst 35% too low."}, "notes": ["The indices and the reflectance, at normal incidence, hold well below the gap and above the vibrations, and the polarisability is by Clausius and Mossotti's relation. A single permittivity is a mean over directions, and the single index and the reflectance follow from the mean electronic permittivity. The principal indices are listed lowest first, and the birefringence is their spread.", "Tensors have x along a and y in the plane of a and b, and a Born tensor is that of the atom at its site's listed position, with a row for each direction of the field. An element's sites are numbered in the structure's order.", "The structure's stability wasn't tested in HSE06."], "caution": "Some of these results are doubtful; see the notes after them.", "values": {"electronic_permittivity": 11.7, "refractive_index": 3.42, "principal_refractive_indices": [3.402, 3.404, 3.461], "birefringence": 0.059, "reflectance_below_the_gap": 0.3, "electronic_polarisability_Å3_per_formula_unit": 36.1, "electronic_permittivity_tensor": [[11.8, 0, 0.2], [0, 11.6, 0], [0.2, 0, 11.7]], "born_charges_e": [{"site": "Cd", "mean": 2.1, "tensor": [[1.89, -0.01, -0.2], [-0.06, 2.26, 0.01], [-0.2, -0.09, 2.15]]}, {"site": "Ge", "mean": 2.04, "tensor": [[2.05, -0.15, 0.1], [0.08, 2.02, -0.25], [0.03, 0.31, 2.06]]}, {"site": "As1", "mean": -1.94, "tensor": [[-1.82, 0, 0.27], [0, -2.04, 0], [0.11, 0, -1.97]]}, {"site": "As2", "mean": -1.95, "tensor": [[-1.81, -0.11, -0.07], [-0.01, -2.04, 0.04], [0.02, -0.08, -2.02]]}, {"site": "P", "mean": -2.44, "tensor": [[-2.45, 0, 0.07], [0, -2.43, 0], [0.2, 0, -2.43]]}]}, "structure": {"cell": {"a": 12.543, "b": 5.92, "c": 5.877, "beta": 117.45}, "sites": [["Cd", "4c", 0.1205, 0, 0.8615], ["Ge", "4c", 0.1236, 0.5127, 0.3783], ["As", "2a", 0, 0.2883, 0], ["As", "4c", 0.2503, 0.2605, 0.7241], ["P", "2b", 0, 0.7231, 0.5]], "relaxed_in": "r²SCAN+rVV10", "starting_structure": "a calculated one from the Open Quantum Materials Database"}, "ground_state": {"method": "r²SCAN+rVV10", "program": "dft", "energy_above_hull_meV_per_atom": 2, "magnetic_order": "none"}, "notes_on_the_results": {"notes": ["Where the gap without exact exchange is narrow or closed, as it is here, HSE06's electronic permittivity can be far off.", "The remaining notes are on the crystal's structure and ground state.", "In r²SCAN+rVV10, a gap as narrow as this crystal's is often half the real one, or less."]}, "run_times": {"this_property": ["HSE06 single point (8 atoms, 48 k-points): 78 s on 16 vCPUs (Intel Xeon).", "HSE06 DFPT permittivity and Born charges with their ground state (8 atoms, 48 k-points, 10×10×10 k-mesh for the field's response in a reduced basis, 2×2×2 k-mesh for the exact exchange in that response): 13 min on 32 vCPUs (AMD EPYC).", "Together these used 7.3 vCPU-hours."]}}